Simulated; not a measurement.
{"formula": "BaB6", "space_group": "Pm-3m", "property": "the elastic constants, and the bulk, shear and Young's moduli", "method": {"name": "small strains, starting from the crystal as relaxed in revPBE+D3", "program": "our DFT code", "run_in": "revPBE+D3", "as_run": ["Our DFT code strained the relaxed crystal, in revPBE+D3."], "in_general": "The cell is strained slightly along each independent direction, its atoms are relaxed, and the elastic constants are read from the stresses, in the ground state's own method and magnetic order. The moduli are Hill's means for a dense polycrystal at 0 K. They say how a perfect crystal gives at first, and nothing of when it yields or breaks. Our DFT code, VASP or ABINIT gives the forces and stresses, and our own scripts fit the constants to them. Outside our DFT code they also relax the atoms, and they correct VASP's stress for its cutoff."}, "notes": ["Our DFT code strained the relaxed crystal, in revPBE+D3."], "values": {"bulk_modulus_in_GPa": 151, "shear_modulus_in_GPa": 139, "Young's_modulus_in_GPa": 319}, "structure": {"cell": {"a": 4.232}, "sites": [["Ba", "1a", 0, 0, 0], ["B", "6f", 0.2041, 0.5, 0.5]], "relaxed_in": "revPBE+D3", "starting_structure": "a measured one from the Crystallography Open Database"}, "notes_on_the_results": {"notes": ["Elastic constants in GPa (atoms relaxed under strains of about 2%): C₁₁ = 405, C₁₂ = 24.0, C₄₄ = 112.", "A polycrystal, by Hill's mean: bulk modulus 151 GPa, shear modulus 139 GPa, Young's modulus 319 GPa, Poisson's ratio 0.15."]}, "run_times": {"this_calculation": ["Our DFT code, revPBE+D3 relaxation in a fixed cell for the elastic constants, 2 runs (7 atoms, 16×16×16 k-mesh): 11 s (4 steps) and 27 s (5 steps) on 16 vCPUs."]}}